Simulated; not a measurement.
{"material": "amorphous Pb₂₉Zn₁₇La₁₀Te₄₄ oxide", "nominal_atomic_percent": {"La": 4.02, "O": 59.84, "Pb": 11.65, "Te": 17.67, "Zn": 6.83}, "how_its_cells_were_made": "The learned potential PET-MAD-S 1.6 cooled 6 melts of about 102 atoms (starting temperature 3600 to 4200 K) at 79 to 92 K/ps, with its pressure corrected to DFT's, to 45% of their starting temperature, and then to 300 K in a few ps. VASP, in r²SCAN+rVV10 without spin, then relaxed each glass's atoms and volume at 0 K. Springs kept the hot anions from pairing. So fast a quench leaves more disorder than a real glass has, and the composition may really crystallise or unmix.", "cell": "Number 5 of 6. One cell's values scatter about the glass's.", "atoms_in_the_cell": {"La": 4, "O": 61, "Pb": 12, "Te": 18, "Zn": 7}, "structure": {"method": "A learned potential's quench, last relaxed in r²SCAN+rVV10 by our DFT code.", "cubic_cell_side_angstrom": 12.011, "positions_angstrom": {"La": [[2.46, 2.22, 10.79], [2.46, 9.69, 10.51], [2.43, 0.37, 7.35], [7.54, 6.99, 5.71]], "O": [[1.21, 6.05, 3.21], [7.95, 1.74, 8.74], [1.46, 4.49, 6.32], [11.8, 3.67, 4.43], [7.24, 11.34, 3.97], [0.03, 11.58, 7.25], [2.98, 3.83, 0.44], [0.59, 7.56, 8.56], [6.3, 2.87, 0.67], [1.24, 2.02, 8.71], [10.07, 10.2, 4.87], [2.88, 11.42, 5.16], [0.36, 5.88, 0.35], [11.5, 1.54, 2.67], [3.4, 2.55, 6.12], [1.59, 0.07, 11.82], [3.75, 7.52, 5.88], [0.2, 2.69, 11.69], [5.89, 5.04, 5.24], [0.62, 9.25, 0.61], [6.51, 7.52, 7.78], [4.86, 9.92, 4.53], [1.95, 10.07, 8.22], [7.41, 8.29, 11.46], [10.42, 5.57, 2.48], [10.89, 7.75, 10.87], [3.74, 7.77, 8.74], [7.51, 0.65, 11.31], [3.52, 11.75, 9.67], [0.1, 10.08, 10.07], [10.09, 1.32, 5.06], [8.96, 4.92, 5.89], [7.2, 9.5, 6.27], [0.96, 1.66, 5.8], [6.72, 5.65, 10.2], [4.97, 0.16, 7.34], [0.72, 9.02, 6.14], [11.32, 8.01, 3.7], [6.27, 10.12, 9.09], [5.67, 5.01, 2.4], [8.98, 5.87, 11.62], [10.34, 2.55, 7.58], [9.31, 11.08, 2.07], [9.11, 5.4, 8.62], [4.61, 8.27, 11.36], [8.82, 3.0, 11.73], [1.8, 4.98, 9.5], [10.55, 1.01, 10.01], [3.89, 1.11, 0.48], [4.38, 2.2, 9.15], [8.2, 8.34, 3.75], [3.59, 10.31, 0.64], [4.48, 0.11, 2.81], [4.13, 5.29, 7.79], [6.29, 9.14, 1.66], [10.0, 8.39, 1.24], [8.9, 0.02, 7.06], [5.84, 7.33, 3.84], [9.87, 7.34, 6.64], [1.93, 7.32, 10.88], [8.29, 1.69, 2.66]], "Pb": [[4.4, 6.1, 10.32], [11.82, 11.71, 4.8], [8.79, 11.65, 9.58], [10.55, 3.33, 10.21], [11.37, 0.66, 0.25], [1.86, 7.4, 1.23], [7.66, 7.27, 1.77], [0.93, 3.96, 1.45], [7.96, 3.92, 1.82], [2.49, 9.0, 4.63], [4.38, 2.91, 1.9], [5.21, 3.48, 7.09]], "Te": [[7.69, 11.97, 2.2], [7.16, 2.46, 10.99], [4.69, 11.78, 4.64], [5.21, 0.44, 9.17], [5.95, 9.48, 11.82], [5.74, 9.22, 7.52], [8.2, 6.73, 10.12], [4.82, 5.77, 3.9], [2.81, 11.83, 1.35], [11.5, 6.12, 3.92], [10.95, 9.4, 11.76], [2.93, 6.72, 7.4], [1.82, 3.13, 5.06], [8.69, 1.89, 6.96], [0.13, 9.6, 8.02], [0.49, 6.36, 10.11], [10.24, 5.51, 7.12], [10.38, 2.6, 3.71]], "Zn": [[6.49, 9.34, 3.71], [8.42, 10.85, 5.57], [10.52, 6.51, 0.69], [10.91, 8.61, 5.55], [9.77, 9.33, 3.04], [1.49, 3.77, 8.06], [11.52, 1.09, 8.3]]}}, "density": {"method": "The volume that VASP's r²SCAN+rVV10 gave after the learned potential's quench.", "known_error": "It was 4% from the measured density (root mean square) in 45 oxide glasses and dense films.", "g_per_cm3": 6.49}, "thermal_conductivity": {"method": "Calculated by the harmonic theory of Allen and Feldman, in r²SCAN+rVV10 without spin, by our plane-wave PAW DFT code. That relaxed the cell's atoms again at its volume, to 0.003 eV/Å, and found its force constants by perturbation theory, at 500 eV and Γ. They were interpolated to 4×4×4 wavevectors, with the long-ranged forces of the Born charges. A mode's diffusivity sums its couplings to the others by the heat flux, and we gave that sum's delta function a Gaussian's standard deviation of 0.74 meV, which is four spacings of the lower half of the modes. The modes have Bose–Einstein statistics, and the structure is frozen at every temperature. Anharmonicity, the long free paths of sound waves, any electrons' heat and a film's interfaces are left out.", "known_error": "It usually reads low, and it failed its check on films. For about 55 bulk oxide glasses at room temperature, it gave a median 0.8 of the measured value, and 0.65 to 1.1 for eight in ten. About a quarter of those were measured as diffusivities, which we multiplied by our own heat capacities. For 19 oxide and nitride films the median was 0.8 too, but that range was 0.5 to 1.6, and it predicted the changes between one laboratory's films no better than assuming none. In–Zn and In–Ga–Zn oxides read 0.45 to 0.75, and no oxide of Hf or Zr could be checked. Other temperatures are nearly unchecked, and the cold values can be much lower still, as Si₃N₄'s was at 100 K.", "at_300_k_w_per_m_k": 0.416, "along_x_y_and_z_at_300_k_w_per_m_k": [0.353, 0.412, 0.482], "by_temperature_w_per_m_k": {"100 K": 0.26, "150 K": 0.323, "200 K": 0.366, "250 K": 0.395, "300 K": 0.416, "400 K": 0.441, "500 K": 0.455, "600 K": 0.463}}, "dielectric_response": {"method": "Perturbation theory in r²SCAN+rVV10 by our DFT code, on a shifted 2×2×2 mesh, with the ions' part from the harmonic modes at Γ. One soft mode can dominate that part in a cell.", "known_error": "These weren't themselves checked against measurements. In 356 oxide cells both constants were a median 2% above those of a method in VASP, whose static constant erred by about 25% against measured oxides. That one was 1.6 to 1.8 times too high for five of nine films with much La or Zr, and only 0.4 to 0.6 of the four highest measured constants, those of Nb₂O₅, SrTa₂O₆, LaLuO₃ and a bismuth borate.", "electronic_dielectric_constant": 4.52, "static_dielectric_constant": 23.5, "mean_born_charges_e": {"La": 4.09, "O": -2.21, "Pb": 3.01, "Te": 3.71, "Zn": 2.27}}, "run_times": ["r²SCAN+rVV10 relaxation, perturbation theory with a field and Allen–Feldman sums in our DFT code (102 atoms): 839 s on 16 vCPUs (AMD EPYC)."]}